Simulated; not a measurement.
{"formula": "Sr2Cu(BO3)2", "space_group": "C2/m", "property": "magnetic ground state among collinear orders", "method": {"name": "r²SCAN", "program": "dft", "known_error": "On insulators without a U in our tests, it told rightly whether a magnet has a net moment or is an antiferromagnet in 124 of 135, missed measured ordered moments by 0.4 μB on average, and gave an order to 9 of 22 that really have none. Its competing phases and elements may have used any of our builds. Put on one zero, their energies agreed within 0.13 meV per atom in nine of ten, but about one magnetic run in fifty ended in another state."}, "notes": ["The moments are spins alone, and a site's is that within a sphere whose radius is about 0.4 of its atom's shortest bond.", "A label such as O2 counts that element's sites, in the structure's order."], "caution": "Some of these results are doubtful; see the notes after them.", "values": {"magnetic_order": "antiferromagnetic", "kind_of_order_is_decided_in_this_method": true, "net_moment_μB_per_formula_unit": 0.0, "site_moments_μB": {"Cu": [0.64, -0.64], "O2": [0.05, -0.05]}, "list_of_orders": [{"order": "the ground state's order (spins opposed in all of the Cu–Cu pairs at 4.98 Å, half at 5.55 Å and all at 5.88 Å)", "energy_meV_per_magnetic_atom": -49}, {"order": "spins opposed in all of the Cu–Cu pairs at 4.98 Å, half at 5.55 Å and none at 5.88 Å", "energy_meV_per_magnetic_atom": -49}, {"order": "spins opposed in none of the Cu–Cu pairs at 4.98 Å, all at 5.55 Å and none at 5.88 Å", "energy_meV_per_magnetic_atom": 0.0}, {"order": "parallel spins", "energy_meV_per_magnetic_atom": 0}]}, "structure": {"cell": {"a": 9.948, "b": 4.978, "c": 5.874, "beta": 115.84}, "sites": [["Sr", "4i", 0.1987, 0, 0.6962], ["Cu", "2a", 0, 0, 0], ["B", "4i", 0.4762, 0, 0.235], ["O", "4i", 0.3283, 0, 0.1711], ["O", "8j", 0.0575, 0.2627, 0.2713]], "relaxed_in": "r²SCAN", "starting_structure": "a calculated one from the Alexandria database"}, "ground_state": {"method": "r²SCAN", "program": "dft", "energy_above_hull_meV_per_atom": 7}, "notes_on_the_results": {"notes": ["By their coarse meshes of k-points, the list's energies can be several meV off.", "The crystal lies 7 meV per atom above another structure of this formula, a measured one (COD 1510650) in space group P2_1/c.", "Spins are opposed in all of the Cu–Cu pairs at 4.98 Å and in half at 5.56 Å. The spins form alternating (1 1 −1) layers, 3.8 Å apart.", "This is the lowest state found from seven collinear starts. The list's distances and energies, per Cu, are from rougher runs with fewer k-points, on the structure relaxed from parallel spins. With the two compared states relaxed and with the full k-points, this state lies 50 meV per Cu below parallel spins. The list leaves out further states, from 0.0 up.", "Without a U, the gap in r²SCAN of a compound with moments on an open d shell can be several times too narrow."]}}